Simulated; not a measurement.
{"formula": "Sr4NiSb3O12", "space_group": "Im-3m", "property": "Bader charges", "method": {"name": "r²SCAN+U (U = 2.4 eV on Ni), with Bader's analysis of the density", "program": "our DFT code", "known_error": "In our tests on over 100 crystals, our DFT code's and VASP's mean charges of an element differed by 0.01 e in the median, and by about 0.3 e at most, in perchlorates, where our DFT code's match a calculation with all the electrons."}, "notes": ["A Bader charge is not an oxidation state: in a salt it's usually smaller, and in an alloy it also counts how the atoms share the space.", "Our own script averages the atoms' charges, and gives any maximum of the density on a bond between two like atoms of a non-metal or metalloid to those atoms.", "Electrons between the atoms, as in an electride, count as an atom's unless the density has a maximum there.", "The values leave out spin–orbit coupling.", "The remaining notes are on the crystal's structure and ground state.", "r²SCAN+U can choose the wrong magnetic order, or give one to a crystal that really has none."], "caution": "The crystal's structure or ground state is in some doubt; see the notes after the results.", "structure": {"cell": {"a": 8.088}, "sites": [["Sr", "8c", 0.25, 0.25, 0.25], ["Ni", "2a", 0, 0, 0], ["Sb", "6b", 0, 0.5, 0.5], ["O", "12d", 0.25, 0, 0.5], ["O", "12e", 0.2577, 0, 0]], "relaxed_in": "r²SCAN+U (U = 2.4 eV on Ni)", "starting_structure": "a calculated one from the Alexandria database"}, "values": {"mean_charges_e": {"Sr": 1.65, "Ni": 1.36, "Sb": 2.89, "O": -1.39}, "mean_basin_volumes_Å3": {"Sr": 16.7, "Ni": 8.8, "Sb": 9.2, "O": 13.5}}, "ground_state": {"method": "r²SCAN+U", "program": "our DFT code", "energy_above_hull_meV_per_atom": 82, "magnetic_order": "ferromagnetic"}, "notes_on_the_results": {"notes": ["The remaining notes are on the crystal's structure and ground state.", "The lowest calculated mixture of competing phases rests on the fitted energy of Ni, with which that metal's compounds are usually off by 0.1 eV for each of its atoms, and seldom by over 0.3. Alloys and other metal-rich compounds of Ni are left out in r²SCAN+U, and one of them might lower the mixture.", "The ground state's Fermi level lies about 1.8 eV above a gap of about 1.4 eV, with 1 electron between them for every 20 atoms.", "The crystal comes out as a metal with its U, which suits insulators: a U favours moments, and an order of charges or orbitals that would open a gap can be missed."]}, "run_times": {"this_property": ["Our DFT code, r²SCAN+U single point with Bader charges (20 atoms, 7×7×7 k-mesh, spin-polarised): 50 s on 16 vCPUs (AMD EPYC)."]}}